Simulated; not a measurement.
{"formula": "Ca5Ta4O15", "space_group": "P-3m1", "property": "refractive index and optical absorption", "method": {"name": "r²SCAN by independent particles, moved to HSE06's gap, without excitons, local fields, phonons or spin–orbit coupling", "program": "dft", "known_error": "In our tests on 54 crystals with direct gaps over 1.2 eV, it missed the refractive index measured below the gap by 3% on average, while Abbe numbers were about a quarter too high, and absorption near the edge was often only half the measured."}, "notes": ["The onsets share the error of HSE06's gap. In our tests on 35 oxides of early transition metals to which it gave over 4 eV, HSE06's gap was always wider than the measured one, mostly an edge of absorption, by 1.0 eV on average.", "The remaining notes are on the crystal's structure and ground state.", "In a wide-gap oxide of Ti, V, Nb, Ta, Mo or W, the gap in r²SCAN is typically 0 to 15% below the measured edge of absorption, by our tests.", "With spin–orbit coupling a gap in r²SCAN is usually too narrow, so it needn't be nearer the real one than the gap without."], "caution": "Some of these results are doubtful; see the notes after them.", "structure": {"cell": {"a": 5.575, "c": 11.34}, "sites": [["Ca", "1a", 0, 0, 0], ["Ca", "2d", "1/3", "2/3", 0.2385], ["Ca", "2d", "1/3", "2/3", 0.5463], ["Ta", "2c", 0, 0, 0.319], ["Ta", "2d", "1/3", "2/3", 0.8951], ["O", "3e", 0.5, 0, 0], ["O", "6i", 0.1625, 0.8375, 0.8058], ["O", "6i", 0.1723, 0.8277, 0.3941]], "relaxed_in": "r²SCAN", "starting_structure": "a calculated one from the Materials Project"}, "values": {"refractive_index_at_long_wavelengths": 2.03, "electronic_permittivity": 4.13, "refractive_index_at_589_nm": 2.08, "refractive_index_at_589_nm_by_polarisation": {"across c": 2.1, "along c": 2.03}, "birefringence_at_long_wavelengths": 0.063, "birefringence_at_589_nm": 0.069, "abbe_number": 33, "onset_of_direct_absorption_at_1_per_μm_eV": 5.21, "onset_above_band_gap_eV": 0.67, "onset_of_direct_absorption_at_10_per_μm_eV": 5.47, "direct_absorption_at_589_nm_per_μm": 0, "efficiency_of_an_ideal_solar_cell_0.5_μm_thick_by_direct_absorption_percent": 0.0}, "ground_state": {"method": "r²SCAN", "program": "dft", "energy_above_hull_meV_per_atom": 90, "magnetic_order": "none"}, "notes_on_the_results": {"notes": ["Every transition is moved up by 0.93 eV, which makes the least direct gap 4.59 eV, as in HSE06. The band gap in HSE06 is 4.54 eV, and without phonons nothing is absorbed between the two.", "The transition across r²SCAN's least direct gap, at Γ, is forbidden or nearly so: its Kane energy 2|p|²/m is under 0.01 eV. The first transition at that point whose mean Kane energy is 1 eV or more lies 0.68 eV higher.", "Direct absorption that is under 1 per μm, but can still matter in a thick piece, begins at the least direct gap of 4.59 eV.", "The polarisations' onsets lie close together: their spread, from where one reaches 1 per μm to where all do, is 0.02 eV.", "Up to 12 eV, the mean ε₂, smoothed by 0.1 eV, has peaks of 7.4 at 7.4 eV and 4.4 at 10.6 eV.", "Spin–orbit coupling, which is left out, narrows the least direct gap by 0.11 eV, and may move the onsets by as much.", "The remaining notes are on the crystal's structure and ground state.", "Another structure of this formula, one built by analogy with a form of Sr₅Ta₄O₁₅, in space group P-3c1, lies 88 meV per atom below the crystal."]}, "run_times": {"this_property": ["HSE06 single point with band energies (24 atoms, 36 k-points, bands at 2 k-points): 28 s on 16 vCPUs (AMD EPYC).", "r²SCAN single point with independent-particle optics (24 atoms, 75 k-points, 209 bands, k·p interpolation between the k-points): 1.7 min on 4 vCPUs (AMD EPYC).", "r²SCAN single point with independent-particle optics (24 atoms, 75 k-points, 1 k-point for the optics, 85 empty bands): 25 s on 4 vCPUs (AMD EPYC).", "Together these used 16 vCPU-minutes."]}}